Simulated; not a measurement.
{"formula": "Ce6NiBr10", "space_group": "P-1", "property": "magnetic ground state among collinear orders", "method": {"name": "r²SCAN+rVV10", "program": "dft", "known_error": "On compounds of Ce, Yb and the actinides in our tests, it told rightly whether a magnet has a net moment or is an antiferromagnet in 29 of 41, and gave moments to 30 of 43 that have no magnetic order. Its competing phases and elements may have used any of our builds. Put on one zero, their energies agreed within 0.13 meV per atom in nine of ten, but about one magnetic run in fifty ended in another state."}, "notes": ["The moments are spins alone, and a site's is that within a sphere whose radius is about 0.4 of its atom's shortest bond.", "A label such as Ce1 counts that element's sites, in the structure's order.", "r²SCAN leaves the 4f electron of trivalent Ce at the Fermi level, which can make an insulator a metal. A partly filled 4f shell has several states in r²SCAN, and a calculation can end in one that is up to 0.1 eV per atom above the lowest.", "Beside the open 4f shell of trivalent Ce, Eu or Yb, the gap in r²SCAN+rVV10 usually opens at the 4f levels, and was 4 to 8 times too narrow in our tests on five oxides.", "The moment on Ce is the spin alone, without the orbital moment, which opposes the spin and is usually larger."], "caution": "Some of these results are doubtful; see the notes after them.", "structure": {"cell": {"a": 7.573, "b": 9.379, "c": 9.461, "alpha": 110.98, "beta": 107.63, "gamma": 97.38}, "sites": [["Ce", "2i", 0.0154, 0.8904, 0.6878], ["Ce", "2i", 0.1294, 0.752, 0.0448], ["Ce", "2i", 0.3763, 0.1952, 0.1498], ["Ni", "1a", 0, 0, 0], ["Br", "2i", 0.0936, 0.8301, 0.3698], ["Br", "2i", 0.1882, 0.6276, 0.725], ["Br", "2i", 0.2657, 0.4613, 0.0746], ["Br", "2i", 0.3909, 0.2833, 0.4833], ["Br", "2i", 0.4429, 0.0787, 0.8217]], "relaxed_in": "r²SCAN+rVV10", "starting_structure": "a guess, made by putting other elements into another crystal's structure, and relaxing or resizing it with learned potentials"}, "values": {"magnetic_order": "antiferromagnetic", "kind_of_order_is_decided_in_this_method": false, "net_moment_μB_per_formula_unit": 0.0, "site_moments_μB": {"Ce1": [1.08, -1.08], "Ce2": [1.07, -1.07], "Ce3": [1.1, -1.1]}, "list_of_orders": [{"order": "the ground state's order (spins opposed in all of the Ce2–Ce3 pairs at 3.89 Å, half of the Ce1–Ce2 pairs at 3.93 Å, all of the Ce2–Ce2 pairs at 4.54 Å, none of the Ce1–Ce1 pairs at 4.66 Å, none of the Ce2–Ce3 pairs at 6.07 Å, none of the Ce1–Ce2 pairs at 6.10 Å and none at 6.17 Å)", "energy_meV_per_magnetic_atom": -15.7}, {"order": "spins opposed in none of the Ce2–Ce3 pairs at 3.89 Å, half of the Ce1–Ce2 pairs at 3.93 Å, none of the Ce2–Ce2 pairs at 4.54 Å, all of the Ce1–Ce1 pairs at 4.66 Å, none of the Ce2–Ce3 pairs at 6.07 Å, none of the Ce1–Ce2 pairs at 6.10 Å and all at 6.17 Å", "energy_meV_per_magnetic_atom": -15.7}, {"order": "spins opposed in none of the Ce2–Ce3 pairs at 3.89 Å, half of the Ce1–Ce2 pairs at 3.93 Å, none of the Ce2–Ce2 pairs at 4.54 Å, none of the Ce1–Ce1 pairs at 4.66 Å, none of the Ce2–Ce3 pairs at 6.07 Å, all of the Ce1–Ce2 pairs at 6.10 Å and all at 6.17 Å", "energy_meV_per_magnetic_atom": -15.7}, {"order": "spins opposed in none of the Ce2–Ce3 pairs at 3.89 Å, half of the Ce1–Ce2 pairs at 3.93 Å, all of the Ce2–Ce2 pairs at 4.54 Å, none of the Ce1–Ce1 pairs at 4.66 Å, all of the Ce2–Ce3 pairs at 6.07 Å, all of the Ce1–Ce2 pairs at 6.10 Å and all at 6.17 Å", "energy_meV_per_magnetic_atom": -15.1}, {"order": "parallel spins", "energy_meV_per_magnetic_atom": 0}]}, "ground_state": {"method": "r²SCAN+rVV10", "program": "dft", "energy_above_hull_meV_per_atom": 40}, "notes_on_the_results": {"notes": ["By their coarse meshes of k-points, the list's energies can be several meV off.", "The magnetic order is undecided, since the states that were compared may fill their orbitals differently. The values are for the one that ends lowest. Spins are parallel out to 3.85 Å, and opposed in all of the Ce2–Ce3 pairs at 3.89 Å and in half of the Ce1–Ce2 pairs at 3.93 Å. The pairs that Br bridges at over 140° are Ce–Br–Ce at 6.07 to 6.17 Å (171 to 177°), all parallel.", "This is the lowest state found from 46 collinear starts. The list's distances and energies, per Ce, are from rougher runs with fewer k-points, on the structure relaxed from parallel spins. With the full k-points, and relaxed only where that promised a gain, this state lies 15.8 meV per Ce below parallel spins. Relaxing this order promised next to no gain, so its structure is the one to which the parallel start relaxed. The list leaves out further states, from −15.5 up.", "In our runs on such 4f spins, the parallel order and the best opposed one mostly lie within a few meV, so a difference this large probably comes from another filling of the 4f orbitals. So the order is in doubt."]}}